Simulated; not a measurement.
{"step": "dmbd* → CH3C(CH)C(CH2)CH3* + H*", "abbreviations": {"dmbd": "2,3-dimethylbutadiene, C6H10"}, "face": "Ru(0001)", "about": "Part of a network of reactions for the thermal atomic layer deposition of Ru on itself. The slab was cut from the crystal at rev-vdW-DF2's lattice (a = 2.711, c = 4.276 Å), and is 6.4 Å thick, with its lowest 50% of atoms held. In rev-vdW-DF2's tests of this slab with Cl, CO and an adatom, a finer k-mesh than the energies' moved an energy of adsorption by up to 0.01 eV (0.5%), a wider cell (where the site was the same) by 0.01 eV (0.6%), and more held layers by 0.07 eV (3.3%), where the percentages are of those energies' mean size.", "method": "Plane-wave PAW DFT in our DFT code. rev-vdW-DF2 made the structures and vibrations, from starts that learned potentials proposed, and r²SCAN+rVV10, optB88-vdW and RPBE are single points on those structures. optB88-vdW is close kin to rev-vdW-DF2, so their agreement shows little, and RPBE has no dispersion, so it binds large fragments too weakly. A star marks what is adsorbed. Each fragment is alone in its cell on a clean face, where a film that grows is crowded and rough. Energies are electronic, with no zero-point energy unless they say so. The slab is Ru64, with its lowest 32 atoms held, in a cell of 1.02 nm² by 25 Å, with a dipole correction. Its k-mesh is 2×2 shifted for structures and 3×3 shifted for energies, which are extrapolated from a Gaussian smearing of 0.2 eV. Each energy had a search for lower electronic states. rev-vdW-DF2's also tested for a magnet, and the other methods have spin only where it found one. Wavenumbers are with the slab held still, so by the reduced mass the stretch of a bond to one of its atoms is too low, by up to about half where that atom is much the lighter. Reactants and products are each at their lowest found, and apart, from runs that aren't among those timed here. Free molecules and solids were relaxed in rev-vdW-DF2 too, in cells and meshes of their own, and each method has one cutoff for them and the slab. Atoms count as bonded within 1.22 times the sum of their covalent radii plus 0.1 Å, and hollows of different stacking aren't told apart.", "search": "The learned potential PET-MAD began 18 scans and 40 guesses with the bonds half made, and refined the lowest, which it also tried at 24 other places. Another learned potential climbed from 32 copies of the lowest tops. DFT tried 2 of the lowest paths, and a lower one may exist. Moves between sites and conformers are taken to be faster than the step. One calculator jumped between all these structures, which is the likely cause of any warning on its trajectory's energy.", "known_errors": ["Against 15 barriers of small molecules on Ru, Rh, Ir and NiAl, derived from measurements (three are those of functionals that match molecular beams, one of them RPBE), the mean absolute error was 0.41 eV (46% of the mean size) in rev-vdW-DF2, 0.50 (55%) in r²SCAN+rVV10, 0.35 (39%) in optB88-vdW and 0.16 (18%) in RPBE. On average rev-vdW-DF2 put the 7 from the gas 0.56 eV (77%) too low, the 5 splittings on the surface 0.29 eV (31%) too low and the 3 recombinations 0.28 eV (22%) too high. In rev-vdW-DF2, 29 differences between them of over 0.2 eV (0.87 on average) were 58% off, and 86% had the right sign. So rev-vdW-DF2 missed our pass mark (0.2 eV and 25%, with differences under 50% off and 85% right in sign). RPBE met it. Trends between faces are barely tested. No measured case had a halogen, a precursor or a large ligand, or was on Mo or a silicide.", "A random 162 steps were searched again on PET-MAD alone, about three times as hard and from another seed. In rev-vdW-DF2 its top was over 0.1 eV lower (about 14% of a typical barrier) in 24, and that much higher in 11. Only 10 of the lower ones were converged saddles that lead to the products, and those were at most 0.5 eV lower.", "As a test of the program alone, VASP made r²SCAN+rVV10 single points on the same structures for 1099 steps of smaller fragments without spin. Its barriers differed from our DFT code's by a mean 0.004 eV (0.6% of their mean size), and by at most 0.03."], "outcome": "The top is a saddle that was converged on DFT's forces, with a negative curvature along its mode. DFT relaxations from its two sides gave the structures before and after it. Those could stop at 0.05 eV/Å, so either may be a shelf and no true minimum.", "top_above_the_reactants_eV": {"rev-vdW-DF2": 0.22, "r²SCAN+rVV10": 0.22, "optB88-vdW": 0.27, "RPBE": 0.25, "range": "0.05 eV, 21% of their mean size (0.05 eV without RPBE)"}, "top_above_the_free_molecule_eV": {"rev-vdW-DF2": -2.32, "r²SCAN+rVV10": -2.73, "optB88-vdW": -2.01, "RPBE": -0.43, "range": "2.30 eV, 123% of their mean size (0.72 eV without RPBE)", "signs": "agree"}, "reaction_energy_eV": {"rev-vdW-DF2": -0.42, "r²SCAN+rVV10": -0.47, "optB88-vdW": -0.37, "RPBE": -0.39, "range": "0.10 eV, 24% of their mean size (0.10 eV without RPBE)", "signs": "agree"}, "rates": {"about": "By transition-state theory, at kT/h over the highest in free energy of the top and the two sides, with no tunnelling, diffusion or count of equivalent paths. Where two fragments meet, a constant is per site, and is to be multiplied by both coverages. The adsorbate's atoms vibrate harmonically on a rigid slab, with imaginary modes and those under 50 cm⁻¹ raised to that, which understates the entropy of what is loosely bound.", "°C": [200, 300, 400], "forward": {"rev-vdW-DF2_zero_point_change_to_the_top_eV": -0.13, "rev-vdW-DF2_prefactor_over_the_top_at_300_°C_per_s": "8.2e+12", "log10_rate_constant_per_s": {"rev-vdW-DF2": [11.9, 12.1, 12.3], "r²SCAN+rVV10": [11.8, 12.1, 12.3], "optB88-vdW": [11.4, 11.7, 11.9], "RPBE": [11.5, 11.8, 12.0], "range": [0.5, 0.4, 0.4], "range_without_RPBE": [0.5, 0.4, 0.4]}}, "backward": {"rev-vdW-DF2_zero_point_change_to_the_top_eV": 0.0, "rev-vdW-DF2_prefactor_over_the_top_at_300_°C_per_s": "1.0e+13", "log10_rate_constant_per_s": {"rev-vdW-DF2": [6.1, 7.4, 8.2], "r²SCAN+rVV10": [5.6, 7.0, 7.9], "optB88-vdW": [6.1, 7.4, 8.3], "RPBE": [6.1, 7.3, 8.2], "range": [0.5, 0.4, 0.4], "range_without_RPBE": [0.5, 0.4, 0.4]}}, "from_the_gas": {"about": "Of an ideal gas that is trapped at every collision, and then either leaves or takes this step, on 15 sites a nm².", "collisions_per_site_and_s_at_10_Pa": [8900.0, 8100.0, 7500.0], "log10_chance_per_collision": {"rev-vdW-DF2": [0.0, 0.0, 0.0], "r²SCAN+rVV10": [0.0, 0.0, 0.0], "optB88-vdW": [0.0, 0.0, 0.0], "RPBE": [-0.1, -0.5, -1.1], "range": [0.1, 0.5, 1.1], "range_without_RPBE": [0.0, 0.0, 0.0]}}}, "in_rev-vdW-DF2": {"apart": {"dmbd*": "C to 2 Ru; H to 1 Ru (×2); C to 1 Ru (×2); C to 3 Ru", "CH3C(CH)C(CH2)CH3*": "C to 3 Ru; H to 1 Ru (×2); C to 1 Ru (×2); C to 2 Ru", "H*": "H to 3 Ru"}, "along_the_path": {"before": {"eV_against_the_top_on_the_structures_mesh": -0.23, "parting_C10–H11_Å": 1.16, "bonded": "C to 2 Ru; H to 1 Ru (×2); C to 1 Ru (×2); C to 3 Ru"}, "top": {"eV_against_the_top_on_the_structures_mesh": 0.0, "parting_C10–H11_Å": 1.56, "bonded": "C to 2 Ru; H to 1 Ru (×2); C to 1 Ru (×2); C to 3 Ru"}, "after": {"eV_against_the_top_on_the_structures_mesh": -0.61, "parting_C10–H11_Å": 3.02, "bonded": "C to 2 Ru; H to 1 Ru; C to 1 Ru (×2); C to 3 Ru; H to 3 Ru"}}, "at_the_top": {"bonds_to_the_slab_Å": {"C1–Ru(s)": [2.23, 2.32], "H2–Ru(s)": [1.94], "C4–Ru(s)": [2.16], "C9–Ru(s)": [2.19], "C10–Ru(s)": [2.08, 2.17, 2.35], "H11–Ru(s)": [1.67]}, "own_bonds_Å": {"C1–H2": 1.15, "C1–C4": 1.46, "C4–C5": 1.51, "C4–C9": 1.51, "C9–C10": 1.45, "C9–C13": 1.51}, "bader_charge_e": -0.61, "bader_charges_e": {"C1": -0.27, "C4": -0.07, "C5": 0.03, "C9": -0.06, "C10": -0.35, "C13": 0.03}, "work_function_eV": {"clean": 5.3, "with_it": 4.33}, "d_band_centre_of_the_bonded_atoms_when_clean_eV": -1.46, "largest_move_of_a_slab_atom_Å": 0.11, "wavenumbers_cm-1": "814i 108 127 151 192 216 217 243 287 318 345 389 449 486 543 565 599 698 722 859 896 949 963 990 1000 1033 1092 1110 1191 1239 1262 1343 1351 1354 1416 1423 1426 1429 1816 2384 2626 2899 2906 2923 2975 2977 3008 3009", "structure_Å": "C1 0.00 0.00 1.83; H2 0.87 0.75 1.93; H3 -0.89 0.43 2.33; C4 0.37 -1.37 2.17; C5 -0.49 -2.10 3.18; H6 -0.38 -3.19 3.08; H7 -1.55 -1.86 3.05; H8 -0.19 -1.82 4.20; C9 1.84 -1.69 2.15; C10 2.21 -2.96 1.55; H11 1.08 -4.01 1.72; H12 3.08 -3.49 2.04; C13 2.70 -1.08 3.24; H14 2.36 -1.43 4.23; H15 3.75 -1.36 3.12; H16 2.63 0.01 3.23; Ru(s) -0.27 -1.38 0.10; Ru(s) 1.07 0.97 0.02; Ru(s) 2.45 -1.40 0.06; Ru(s) 1.03 -3.80 0.06; Ru(s) 3.81 -3.76 0.03"}}, "notes": ["No barrier was sought between the gas and its adsorbed state."], "run_times": ["a search for a fragment's poses with the learned potential PET-MAD (80 atoms): 204 s on 16 vCPUs (AMD EPYC).", "a search for a step's saddles with the learned potential PET-MAD (80 atoms): 490 s on 16 vCPUs (AMD EPYC).", "rev-vdW-DF2 search for a saddle and its ends in our DFT code, with the learned potential PET-MAD choosing the steps (80 atoms): 426 s on 16 vCPUs (AMD EPYC).", "rev-vdW-DF2 relaxation of a slab in our DFT code (64 atoms): 29 s on 16 vCPUs (AMD EPYC).", "rev-vdW-DF2 single point on a slab in our DFT code, with a search for lower electronic states, 3 runs (64 to 80 atoms): 18 to 319 s each on 16 vCPUs (AMD EPYC).", "r²SCAN+rVV10 single point on a slab in our DFT code, with a search for lower electronic states, 2 runs (64 to 80 atoms): 115 to 223 s each on 16 vCPUs (AMD EPYC).", "optB88-vdW single point on a slab in our DFT code, with a search for lower electronic states, 2 runs (64 to 80 atoms): 35 to 51 s each on 16 vCPUs (AMD EPYC).", "RPBE single point on a slab in our DFT code, with a search for lower electronic states, 2 runs (64 to 80 atoms): 31 to 41 s each on 16 vCPUs (AMD EPYC).", "searches for saddles and their ends with a learned potential, and not DFT (80 atoms): 13 s on one shared H100.", "rev-vdW-DF2 force constants of an adsorbate by finite differences in our DFT code, 3 runs (80 atoms): 371 to 486 s each on 16 vCPUs (AMD EPYC)."]}